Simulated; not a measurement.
{"formula": "Y3Au4Zn2", "space_group": "Amm2", "property": "orbital make-up of the electronic states", "method": {"name": "r²SCAN, with Löwdin's projections of the states", "program": "our DFT code", "known_error": "In our tests on 61 crystals, our DFT code and VASP agreed within 0.05 eV on a centre and 1 point on a share nine times in ten, but another choice of orbitals often changes a share by 10 to 60% of itself, and typically moves a centre by 0.1 eV, or by 0.3 for an early metal's d and 0.7 for a metal's p."}, "notes": ["Our DFT code projects the states on free atoms' orbitals, made orthogonal by Löwdin's method, and our own script averages over energy, so counts and shares are approximate.", "A shell's centre is the mean energy of the middle 80% of its filled states, over all its element's atoms, and its marks are the means around their 10% and 90% points. Its count includes its share of the bonds, so a formally empty shell has one too.", "In our tests against measurement (in arXiv:1505.05245 and arXiv:2007.11150), r²SCAN put the d states of Zn and Cd 1.6 to 3.2 eV too high.", "Energies are from the Fermi level, and states are counted down to −12 eV, or −17 for Y 4d and Zn 3d. A shell may have gaps between its marks, so its centre is a mean and needn't be a level. Weight in a distant band can pull a mark far out, and the centre too.", "Densities of states are of both spins, and are converged to about 5%, except beside narrow peaks and in dips. Those at the Fermi level are averaged over about 0.1 eV, so beside a steep edge they take in its tail.", "The rest of the states lies in shells that aren't named, such as most elements' outer s, or in no orbital, as between the atoms. Most metals' empty p shells aren't projected on, so their neighbours' counts and shares take in part of that weight.", "The d shell of Y is wide enough to take in part of the neighbours' states, so its weight in the filled states and at the Fermi level can be too high.", "These states are calculated without spin–orbit coupling, which would split Au 5d."], "values": {"filled_shells": {"Y 4d": {"electrons_per_atom": 2.3, "centre_eV": -2.6, "lower_mark_eV": -6.1, "upper_mark_eV": -0.2}, "Au 5d": {"electrons_per_atom": 9.6, "centre_eV": -5.1, "lower_mark_eV": -6.1, "upper_mark_eV": -3.9}, "Zn 3d": {"electrons_per_atom": 10.0, "centre_eV": -7.35, "lower_mark_eV": -7.5, "upper_mark_eV": -6.7}}, "states_at_the_fermi_level_per_eV_per_atom": 0.58, "mean_states_per_eV_per_atom_in_ranges_from_the_fermi_level": {"−1.5 to 0 eV": 0.44, "−0.3 to 0 eV": 0.73, "0 to 0.3 eV": 0.62, "0 to 1.5 eV": 0.49}, "shares_at_the_fermi_level_percent": {"Y 4d": 56, "Au 5d": 5, "the rest": 39}, "states_at_the_fermi_level_per_eV_per_atom_of_its_element": {"Y 4d": 0.98, "Au 5d": 0.06, "Zn 3d": 0.007}}, "structure": {"cell": {"a": 3.839, "b": 12.803, "c": 7.619}, "sites": [["Y", "2a", 0, 0, 0], ["Y", "4d", 0, 0.1915, 0.3801], ["Au", "2a", 0, 0, 0.6127], ["Au", "2b", 0.5, 0, 0.3203], ["Au", "4e", 0.5, 0.1754, 0.0734], ["Zn", "4e", 0.5, 0.1287, 0.7185]], "relaxed_in": "r²SCAN", "starting_structure": "a calculated one from the Materials Project"}, "ground_state": {"method": "r²SCAN", "program": "our DFT code", "energy_above_hull_meV_per_atom": 9, "magnetic_order": "none"}, "notes_on_the_results": {"notes": ["Within 1.5 eV of the Fermi level the density of states, per eV and atom and averaged over about 0.1 eV, is highest (0.78) at +0.30 eV. It stays above half of that from −0.58 to +0.88 eV. Within 1.5 eV of the Fermi level it is lowest (0.20) at the lower end of that range."]}, "run_times": {"this_property": ["Our DFT code, r²SCAN single point with density of states (9 atoms, 324 k-points, 1,700-point k-mesh for the density of states): 54 s on 16 vCPUs (AMD EPYC)."]}}